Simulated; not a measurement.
{"formula": "Mn2Rh3Pt4", "space_group": "C2/m", "property": "magnetic moments under pressure", "method": {"name": "r²SCAN, from cells of slightly less and more volume with the shape and atoms relaxed, at 0 K", "program": "dft", "known_error": "In our tests of r²SCAN on three strongly magnetic metals, the net moment's fall with pressure was within 12% of the measured one in two of them, but three times too small in YFe₂, and in 29 crystals whose d ln m/d ln V was 1 or more, another meta-GGA found no magnetic order in half, and typically differed by a factor of two in the rest."}, "notes": ["The values leave out spin–orbit coupling.", "The remaining notes are on the crystal's structure and ground state.", "r²SCAN can give a metal moments that are too large, or that the real one lacks, and can choose the wrong order."], "structure": {"cell": {"a": 8.657, "b": 3.869, "c": 8.211, "beta": 108.43}, "sites": [["Mn", "4i", 0.3337, 0, 0.7771], ["Rh", "2a", 0, 0, 0], ["Rh", "4i", 0.3336, 0, 0.4495], ["Pt", "4i", 0.0003, 0, 0.6681], ["Pt", "4i", 0.3324, 0, 0.1107]], "relaxed_in": "r²SCAN", "starting_structure": "a calculated one from the Alexandria database"}, "values": {"log_moment_slope_with_log_volume": 0.67, "hydrostatic_bulk_modulus_GPa": 223}, "ground_state": {"method": "r²SCAN", "program": "dft", "energy_above_hull_meV_per_atom": 54, "magnetic_order": "antiferromagnetic"}, "notes_on_the_results": {"notes": ["With 2% less and more volume (steps of 0.02 in ln V), and the shape and atoms relaxed, in the same magnetic order, the pressure changes by +4.69 and −4.23 GPa, which is a bulk modulus of 223 GPa. Each 1% of volume changes a by 0.33%, b by 0.32% and c by 0.35%, and the angles too.", "The integral of the spin density's size, which is 1.12 μB per atom, changes by −1.35% when squeezed and by +1.32% when stretched, so d ln m/d ln V is 0.67."]}, "run_times": {"this_property": ["r²SCAN relaxation in a fixed cell, 9 runs (18 atoms, 350 k-points, spin-polarised): from 54 s (2 steps) to 1.9 min (3 steps) on 16 vCPUs (Intel Xeon), summing to 13 min."]}}